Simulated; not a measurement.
{"film": "amorphous In–Ga–Zn oxide (In:Ga:Zn = 4:1:1)", "defect": "a proton", "series": "Protons in whole cells of amorphous In–Ga–Zn oxides, from film to film", "method": "Plane-wave PAW DFT in our DFT code, at the one k-point (¼, ¼, ¼) and at the film's own fixed lattice. r²SCAN found the structures, with the middle of a smooth cutoff at 330 eV in the searches and then at 540 eV. HSE06, DD-PBE0 and HISS are single points at those structures, at 510 eV. DD-PBE0 has 1/ε∞ = 0.257 of exact exchange, by the film's calculated ε∞, and HISS is a double range-separated hybrid. An even number of electrons was relaxed without spin, and then tested for a lower magnetic state in r²SCAN, but not in the hybrids. \"HSE06, relaxed\" has each structure converged again in HSE06. The search alone was at the k-point (½, ½, ½). A site is named by the metals about its O in the perfect film. The proton was relaxed from three starts on every O, and from more on the lower ones, with no anneal of the film. The hydride was relaxed in holes throughout the cell, and again about the lowest. A minimum or a hop wasn't kept if its atoms that move over 0.5 Å are 20 or more, and form a chain across the cell, and so join their own images. A glass can relax for good when it's disturbed. So at low or limiting minima the defect was undone and the film relaxed, and any gain of over 0.05 eV was added back there, and at each minimum that is nearer to that film than to the first. That test can miss a gain, so a low site may still owe some of its depth to one. It can also find a gain that a form hadn't taken, which puts that form too high. At −1, H was also searched throughout the cell as a hydroxyl beside two electrons that metals trap, mostly by drawing two metals together as the O between them made way. That search was at (¼, ¼, ¼), and passed over any form whose undoing left the glass itself lower. Each such form has its own correction for images. It had no hops, so how fast it arises is unknown. Hops between those minima were then tried in rounds, the likeliest to carry the flow first, by nudged elastic bands or from guessed saddles, and each saddle was converged and relaxed down both sides. It gets the lesser of their gains, and lies no lower than either. A converged elastic band also joins its own ends, at its top, and a low one that failed to was run longer, with twice the images. A band can step over a narrow saddle or a gain, or pass through a minimum or a hop that spans the cell, and so may join its ends too low. The search paired only minima whose O lie within 3.5 Å in the perfect film, and tried at most two hops between two O. But the film can shift two O together, so a last stage also allowed pairs whose O lie further apart, and any hop that was guessed to be low. It tried those that were likely to lower the way across, in up to six rounds. The long-range barrier is the top of the lowest way that was found from a site to its own periodic image, over the cell's lowest site, without the zero-point energy. The diffusivity D is that of one defect in equilibrium on the whole periodic network, as the mean of three axes. The search aims at the lowest way in any direction, so D is often that of one channel, which repeats from cell to cell. Rates are from harmonic transition-state theory with quantum modes and no thermal expansion, times Skodje and Truhlar's tunnelling factor for a parabolic barrier. A prefactor is one saddle's rate divided by exp(−barrier/kT), so it includes the zero-point energy, which the barrier leaves out. Every method's rate has r²SCAN's prefactor, in which any other mode within 15 cm⁻¹ of zero counts as 15. The modes are the whole cell's, at the search's settings. A site's share of the time includes its vibrations' free energy, and a rate from the lowest site counts only for that site's share. Only the sites and saddles that matter most were converged at 540 eV, and have their own hybrids and modes. The rest keep the search's energies, moved as those moved on average, though a hybrid can reorder them by a few tenths of an eV. A linear fit of ours, of the hybrids' energies to interatomic distances, then picked any further minima of charge +1 that a hybrid might put under the lowest, and up to three of those were converged too. One was passed over if it lay in another relaxed film, or if its own or a neighbour's undoing showed a gain in r²SCAN, or by that fit one of over half its depth in a hybrid. No value is the fit's. It also picked saddles to converge, where their assumed heights made a hybrid's way across seem too low or too high. A step's free energy is never taken as lower than that of either end. Where unconverged minima more than halved D in that way, the weightiest were converged too. A missed hop would make D too low, and a missed deeper site too high. A real film also has rarer and deeper sites than one cell, and other defects that trap, so fewer defects should move more slowly there. A formation energy has the Fermi level at the same method's conduction edge, with the atoms at rest, counts O from ½O₂ and H from ½H₂, and has Kumagai and Oba's correction for a charge's images, as the mean over the cell's converged structures at that charge. The level is the Fermi level at which the lowest forms that were found at the two charges tie, wherever they lie in the cell. It's counted from that edge, so one in the gap is negative. D at the edge is for the Fermi level at the conduction edge, if the proton freely becomes the cell's lowest hydride or, where that was searched, its lowest hydroxyl beside two trapped electrons, which are assumed not to move. It counts H's own three modes in each. A hydride can in fact hop, which may raise it by several decades where the (+1/−1) level is in the gap, while a lower form at −1 would lower it. In, Ga and Zn count as bonded to O within 2.65, 2.35 and 2.5 Å, and to H within 2.45, 2.2 and 2.25. A bond to O is broken or made if it passes that by 0.15 Å on both sides.", "film's_making": "The film is modelled by 7 cubic, periodic and stoichiometric cells of 174 atoms, with no surface and no hydrogen of their own. A learned potential cooled each from a melt, at 10 K/ps from 1,900 to 700 K, at no pressure. 1 more of this film's cells was dropped for beginning to crystallise. r²SCAN relaxed the cells to zero pressure, though a cube keeps a shear stress of about 1 GPa, and aged them: it put a vacancy (neutral, and +2) or a proton at each O, or a hydride beside each metal atom, relaxed, undid that and relaxed again, and kept any form that was over 0.04 eV lower with no O–O or metal–metal bond. A wider search can still find lower ones. A sputtered or ALD film isn't made so, and its structure may differ.", "known_errors": "In six cells of different compositions, r²SCAN's search went on with more starts at every O and about 70% more hops, but within its limits on which minima it pairs. That moved the barrier by at most 0.04 eV (3%), and D at 300 °C by at most 0.4 of a decade. An anneal by a learned potential, of 32 ps at up to 900 K, then led to a deeper site in two, by 0.12 and 0.18 eV (9 and 15% of the barrier, and about a decade in D), or in all six, by up to 0.5, if changes that span the cell count. In 14 cells the lowest site and the two weightiest saddles were converged again in a cell eight times as large, in r²SCAN at the lower cutoff and with no new search. The heights of 27 saddles moved by 0.12 eV (root mean square; 9% of the mean barrier), and by up to 0.3, while 1 didn't converge. None of those cells was of lowered density. Some of a site's depth in a hybrid may be a gain of the film's that r²SCAN lacks. The remaining tests were of single hops in such films. At the full cutoff and with opposite finite differences, 12 hops' r²SCAN prefactors moved by 0.08 of a decade (root mean square; 20%), but the harmonic approximation itself wasn't tested. At the same structures, 31 r²SCAN barriers differed in VASP by 0.05 eV (root mean square; 6%). Against the RPA at the same structures, 36 barriers of defects with H were on average 12% lower in r²SCAN, and 7 to 8% in HSE06 and DD-PBE0, while HISS's scattered by 12%. For 24 of bare vacancies, the root mean square difference was 5% in HSE06 and DD-PBE0, 10% in r²SCAN and 14% in HISS.", "lab_check": "For H⁺ in crystalline In₂O₃, HSE06's diffusivity at 450 °C was 6 times the measured one, within our bar of 30 times, but its activation energy was 44% (0.21 eV) too high, which misses our bar of 25%. In amorphous InGaZnO₄, HSE06's diffusivity (a geometric mean of eight cells) was off from four measured ones by a factor of 12 (from the logarithms' root mean square), within the bar of 30, being about 12 times too low at 100 °C and 19 times too high at 400. Its activation energy was 54% (0.44 eV) over the slope through those four, which misses the bar of 25%, and the other methods' were 46 to 68% over. The search was widened after the first comparison, in which HSE06 had a factor of 14 and 61%. The four are from one study, by way of a later paper's figure, of films rich in H whose ratio we took to be 1:1:1, and don't lie on one line: deuterium's slope up to 200 °C is 0.89 eV, and H's from 300 °C is 1.29. In crystalline ZnO, where we set no bar as measured slopes disagree, HSE06's diffusivity at 300 °C was about 85 times two measured ones, which traps may lower. Models of films' anneals and transistors' drift that were built on like calculations have missed their tests against measurements.", "cell": {"name": "cell 3", "atoms": "In48 Ga12 Zn12 O102", "side_Å": 13.18, "film's_density_g/cm³": 6.37, "defects_per_cm³": "4e+20"}, "search": "456 relaxations and 381 tried hops (21 of them in the last stage) gave 359 minima and 328 saddles that were kept. Of those, 9 sites and 21 tops were converged at 540 eV and kept, which in r²SCAN at 300 °C have 95% of the defect's time and 36% of the resistance. The main ones are given.", "lowest_sites": [{"site": "O 168 (In3)", "hydrogen": [{"nearest_O_Å": 0.993, "next_O_Å": 1.69, "between_those_O_Å": 2.63, "nearest_O's_metals": "In at 2.06 Å (5 O), In at 2.15 Å (6 O)", "Bader_charge_e": 0.62}], "film's_change": {"furthest_move": "In by 1.36 Å", "move_over_0.5_Å": "3 In, 6 O, 1 Zn and 1 Ga", "bonds_broken": "5 In–O and 1 Zn–O", "bonds_made": "5 In–O and 1 Zn–O"}, "over_the_lowest_eV": {"r²SCAN": 0.0, "HSE06": 0.13, "DD-PBE0": 0.14, "HISS": 0.38, "HSE06, relaxed": 0.13}, "share_of_the_defect's_time_in_r²SCAN": {"100 °C": "80%", "400 °C": "40%"}}, {"site": "O 148 (InZn2)", "hydrogen": [{"nearest_O_Å": 0.973, "next_O_Å": 2.45, "between_those_O_Å": 3.35, "nearest_O's_metals": "In at 2.13 Å (6 O), Zn at 2.18 Å (5 O), Zn at 2.20 Å (5 O)", "Bader_charge_e": 0.58}], "film's_change": {"furthest_move": "In by 1.31 Å", "move_over_0.5_Å": "2 In and 3 O", "bonds_broken": "4 In–O", "bonds_made": "3 In–O and 2 Zn–O"}, "over_the_lowest_eV": {"r²SCAN": 0.05, "HSE06": 0.0, "DD-PBE0": 0.0, "HISS": 0.0, "HSE06, relaxed": 0.0}, "share_of_the_defect's_time_in_r²SCAN": {"100 °C": "3%", "400 °C": "5%"}}, {"site": "O 132 (In4)", "hydrogen": [{"nearest_O_Å": 0.972, "next_O_Å": 2.06, "between_those_O_Å": 2.89, "nearest_O's_metals": "In at 2.18 Å (6 O), In at 2.29 Å (6 O), In at 2.34 Å (6 O)", "Bader_charge_e": 0.6}], "film's_change": {"furthest_move": "O by 1.18 Å", "move_over_0.5_Å": "5 O and 1 In", "bonds_broken": "3 In–O and 1 Zn–O", "bonds_made": "4 In–O"}, "over_the_lowest_eV": {"r²SCAN": 0.12, "HSE06": 0.25, "DD-PBE0": 0.26, "HISS": 0.46, "HSE06, relaxed": 0.21}, "share_of_the_defect's_time_in_r²SCAN": {"100 °C": "9%", "400 °C": "32%"}}], "lowest_way_across_in_r²SCAN": {"steps": 20, "sites": "O 157 (In3Zn), O 162 (In2Ga), O 172 (In3Zn), O 148 (InZn2), O 123 (In3), O 168 (In3), O 132 (In4), O 105 (In2Ga), O 99 (In3), O 157 (In3Zn)"}, "limiting_steps": [{"step": "the proton turns on its O", "top": "a saddle", "sites": ["In3Ga"], "H_moves_Å": 1.86, "film's_change": {"furthest_move": "O by 0.85 Å", "move_over_0.5_Å": "2 O"}, "hydrogen": [{"nearest_O_Å": 0.975, "next_O_Å": 2.13, "between_those_O_Å": 2.77, "nearest_O's_metals": "Ga at 2.01 Å (5 O), In at 2.21 Å (6 O), In at 2.37 Å (6 O)", "Bader_charge_e": 0.57}], "atoms_within_3.5_Å_of_the_moving_H_xyz": "H 0.00 0.00 0.00; O 0.19 -0.61 0.74; O 1.43 1.42 -0.68; Ga 0.35 -2.24 -0.40; In -0.69 0.71 2.29; In 2.40 0.24 0.65; O -1.57 1.85 0.83; O -1.38 -1.96 -1.05; O 2.10 -1.55 -0.78; In -0.24 2.77 -0.39; O -0.79 1.64 -2.15; In -1.65 -0.40 -2.62; O 1.47 1.34 2.44; O -2.77 -0.46 1.46; In 1.37 1.22 -2.78; Ga -3.17 1.01 0.19; O 0.37 -0.66 -3.31", "imaginary_wavenumber_cm⁻¹": 71, "over_the_lowest_site_eV": {"r²SCAN": 1.34, "HSE06": 1.45, "DD-PBE0": 1.46, "HISS": 1.65, "HSE06, relaxed": 1.41}, "prefactor_from_r²SCAN's_lowest_site_THz": {"100 °C": 13.0, "200 °C": 16.0, "300 °C": 18.0, "400 °C": 20.0}, "share_of_the_network's_resistance_in_r²SCAN": {"100 °C": "3%", "400 °C": "13%"}}, {"step": "the proton moves to another O, with its O–H bond whole at the top", "top": "a saddle", "sites": ["In3", "In2Ga"], "H_moves_Å": 1.63, "film's_change": {"furthest_move": "In by 0.74 Å", "move_over_0.5_Å": "1 In and 1 O", "bonds_broken": "3 In–O and 1 Ga–O", "bonds_made": "1 In–O"}, "hydrogen": [{"nearest_O_Å": 0.975, "next_O_Å": 2.19, "between_those_O_Å": 2.69, "nearest_O's_metals": "In at 2.09 Å (6 O), In at 2.11 Å (6 O), Ga at 2.13 Å (5 O)", "Bader_charge_e": 0.6}], "atoms_within_3.5_Å_of_the_moving_H_xyz": "H 0.00 0.00 0.00; O -0.44 0.62 0.61; O 1.98 0.75 -0.56; O -0.58 -2.10 -0.86; In 0.19 2.39 -0.30; O -0.12 1.18 -2.15; O 0.90 -1.86 1.36; In -0.20 -0.40 2.45; Ga -2.55 0.67 0.34; In 2.66 -0.57 0.80; In -0.93 -0.89 -2.55; O -2.33 -0.68 1.71; O -2.74 -0.45 -1.23; Ga 0.98 -2.93 -0.27; O -2.06 2.31 -0.40; In -2.39 -2.27 0.09; O 1.99 0.56 2.58; In 2.06 0.68 -2.64", "imaginary_wavenumber_cm⁻¹": 75, "over_the_lowest_site_eV": {"r²SCAN": 1.22, "HSE06": 1.38, "DD-PBE0": 1.39, "HISS": 1.61, "HSE06, relaxed": 1.36}, "prefactor_from_r²SCAN's_lowest_site_THz": {"100 °C": 83.0, "200 °C": 94.0, "300 °C": 100.0, "400 °C": 110.0}, "share_of_the_network's_resistance_in_r²SCAN": {"100 °C": "8%", "400 °C": "4%"}}, {"step": "the proton turns on its O", "top": "a saddle", "sites": ["In4"], "H_moves_Å": 1.55, "film's_change": {"furthest_move": "O by 1.05 Å", "move_over_0.5_Å": "2 O", "bonds_made": "1 In–O"}, "hydrogen": [{"nearest_O_Å": 0.978, "next_O_Å": 1.9, "between_those_O_Å": 2.6, "nearest_O's_metals": "In at 2.13 Å (5 O), In at 2.26 Å (5 O), In at 2.54 Å (6 O)", "Bader_charge_e": 0.57}], "atoms_within_3.5_Å_of_the_moving_H_xyz": "H 0.00 0.00 0.00; O -0.84 -0.21 0.46; O 0.61 1.74 -0.45; In 0.23 0.93 2.10; Ga 1.43 0.80 -1.80; O 2.12 -0.71 -0.99; In -1.39 -1.91 -0.71; In -1.48 2.13 -0.31; O 1.71 -0.50 1.98; O -1.16 2.43 1.76; O -2.97 -0.60 -1.22; In 3.37 -0.30 0.77; O -0.12 -2.89 -1.95", "imaginary_wavenumber_cm⁻¹": 139, "over_the_lowest_site_eV": {"r²SCAN": 1.11, "HSE06": 1.05, "DD-PBE0": 1.05, "HISS": 1.08, "HSE06, relaxed": 1.04}, "prefactor_from_r²SCAN's_lowest_site_THz": {"100 °C": 0.14, "200 °C": 0.2, "300 °C": 0.25, "400 °C": 0.29}, "share_of_the_network's_resistance_in_r²SCAN": {"100 °C": "6%", "400 °C": "5%"}}, {"step": "the proton moves to another O", "top": "a saddle", "sites": ["In3", "In3Zn"], "H_moves_Å": 2.19, "film's_change": {"furthest_move": "In by 0.43 Å", "bonds_broken": "1 In–O"}, "hydrogen": [{"nearest_O_Å": 1.17, "next_O_Å": 1.28, "between_those_O_Å": 2.44, "nearest_O's_metals": "In at 2.08 Å (5 O), In at 2.11 Å (5 O), Zn at 2.17 Å (5 O)", "Bader_charge_e": 0.59}], "atoms_within_3.5_Å_of_the_moving_H_xyz": "H 0.00 0.00 0.00; O 0.21 1.14 0.19; O -0.15 -1.25 -0.22; In -1.34 -0.59 -1.78; In 0.66 0.68 2.19; In 1.86 -1.59 -0.25; O -2.46 0.71 -0.43; In 1.56 1.85 -1.23; Zn -1.71 1.98 0.77; O 0.24 0.49 -2.77; O 1.87 -1.03 1.87; O 2.77 0.26 -0.69; O -1.34 0.83 2.55", "imaginary_wavenumber_cm⁻¹": 706, "over_the_lowest_site_eV": {"r²SCAN": 1.26, "HSE06": 1.22, "DD-PBE0": 1.23, "HISS": 1.33, "HSE06, relaxed": 1.21}, "prefactor_from_r²SCAN's_lowest_site_THz": {"100 °C": 11.0, "200 °C": 7.1, "300 °C": 5.3, "400 °C": 4.4}, "share_of_the_network's_resistance_in_r²SCAN": {"100 °C": "4%", "400 °C": "1%"}, "sets_the_barrier_in": ["r²SCAN", "HSE06", "DD-PBE0", "HSE06, relaxed"]}, {"step": "the proton moves to another O", "top": "a saddle", "sites": ["In2Ga", "In3Zn"], "H_moves_Å": 1.88, "film's_change": {"furthest_move": "In by 0.64 Å", "move_over_0.5_Å": "1 In", "bonds_broken": "1 In–O", "bonds_made": "1 In–O"}, "hydrogen": [{"nearest_O_Å": 1.19, "next_O_Å": 1.29, "between_those_O_Å": 2.47, "nearest_O's_metals": "In at 2.08 Å (5 O), In at 2.15 Å (5 O), Zn at 2.22 Å (5 O)", "Bader_charge_e": 0.61}], "atoms_within_3.5_Å_of_the_moving_H_xyz": "H 0.00 0.00 0.00; O -0.76 -0.07 -0.91; O 0.69 -0.04 1.08; In -1.47 -1.87 0.02; Ga 0.51 1.71 1.57; O -1.20 1.96 0.95; In 0.28 0.38 -2.66; O 0.52 -2.64 0.25; Zn -2.84 0.66 -0.62; In 1.95 -1.61 1.61; O 1.51 -1.25 -2.30; O -2.76 -0.69 1.07; O 1.39 2.18 -2.14; O 1.88 2.75 0.89", "imaginary_wavenumber_cm⁻¹": 896, "over_the_lowest_site_eV": {"r²SCAN": 1.16, "HSE06": 1.2, "DD-PBE0": 1.21, "HISS": 1.34, "HSE06, relaxed": 1.19}, "prefactor_from_r²SCAN's_lowest_site_THz": {"100 °C": 120.0, "200 °C": 60.0, "300 °C": 41.0, "400 °C": 31.0}, "share_of_the_network's_resistance_in_r²SCAN": {"100 °C": "0%", "400 °C": "0%"}, "sets_the_barrier_in": ["HISS"]}], "long-range_barrier_eV": {"r²SCAN": 1.26, "HSE06": 1.22, "DD-PBE0": 1.23, "HISS": 1.34, "HSE06, relaxed": 1.21}, "its_range_across_methods": {"eV": 0.13, "percent_of_their_mean": 10}, "that_barrier_plus_the_lowest_site's_formation_energy_eV": {"r²SCAN": -0.19, "HSE06": -0.08, "DD-PBE0": 0.25, "HISS": 0.31, "HSE06, relaxed": -0.05}, "level_(+1/−1)_between_the_lowest_forms,_with_H⁻_alone_at_−1,_from_the_conduction_edge_eV": {"r²SCAN": 1.08, "HSE06": 0.97, "DD-PBE0": 0.64, "HISS": 0.64, "HSE06, relaxed": 0.93}, "that_level_with_the_lower_of_H⁻_and_a_hydroxyl_beside_two_trapped_electrons_eV": {"r²SCAN": 1.08, "HSE06": 0.8, "DD-PBE0": 0.47, "HISS": 0.37, "HSE06, relaxed": 0.77}, "methods_agree_on_that_one's_sign": true, "diffusivity": {"100 °C": {"log10_of_D_in_cm²/s": {"r²SCAN": -17.7, "HSE06": -17.4, "DD-PBE0": -17.5, "HISS": -18.8, "HSE06, relaxed": -17.4}, "range_in_decades": 1.4, "log10_of_D_at_the_edge": "the same", "proton's_over_deuteron's_in_r²SCAN": 1.3}, "200 °C": {"log10_of_D_in_cm²/s": {"r²SCAN": -14.3, "HSE06": -14.3, "DD-PBE0": -14.4, "HISS": -15.3, "HSE06, relaxed": -14.2}, "range_in_decades": 1.1, "log10_of_D_at_the_edge": "the same", "proton's_over_deuteron's_in_r²SCAN": 1.3}, "300 °C": {"log10_of_D_in_cm²/s": {"r²SCAN": -12.2, "HSE06": -12.2, "DD-PBE0": -12.3, "HISS": -13.0, "HSE06, relaxed": -12.1}, "range_in_decades": 0.9, "log10_of_D_at_the_edge": "the same", "proton's_over_deuteron's_in_r²SCAN": 1.3}, "400 °C": {"log10_of_D_in_cm²/s": {"r²SCAN": -10.7, "HSE06": -10.7, "DD-PBE0": -10.7, "HISS": -11.4, "HSE06, relaxed": -10.6}, "range_in_decades": 0.8, "log10_of_D_at_the_edge": "the same", "proton's_over_deuteron's_in_r²SCAN": 1.3}}, "Arrhenius_fit_of_D": {"activation_energy_eV": {"r²SCAN": 1.17, "HSE06": 1.13, "DD-PBE0": 1.13, "HISS": 1.23, "HSE06, relaxed": 1.12}, "log10_of_D0_in_cm²/s": {"r²SCAN": -1.9, "HSE06": -2.3, "DD-PBE0": -2.3, "HISS": -2.2, "HSE06, relaxed": -2.2}}, "notes": ["In the search, the defect was undone at 64 minima of charge +1, and the film gained under 0.05 eV at each.", "Of the minima that held D down, 1 was converged and kept.", "At 1 of the converged sites and tops the run in relaxed HSE06 failed or moved away, so the HSE06 single point stands in, plus the others' mean change on relaxing."], "run_times": ["rough r²SCAN relaxations of a search, in our DFT code, 53 runs (174 atoms): 46 to 240 s each on 4 vCPUs (AMD EPYC, Intel Xeon).", "rough r²SCAN searches for saddles, from guesses or nudged elastic bands, with their descents, in our DFT code, 120 runs (175 atoms): 645 to 4,368 s each on 4 vCPUs (AMD EPYC, Intel Xeon).", "rough r²SCAN nudged elastic bands with twice the images, and their saddles and descents, in our DFT code, 2 runs (175 atoms): 1,197 to 1,296 s each on 8 vCPUs (AMD EPYC).", "rough r²SCAN searches for saddles, from guesses or nudged elastic bands, with their descents, in our DFT code, 21 runs (175 atoms): 80 to 2,605 s each on 8 vCPUs (AMD EPYC, Intel Xeon).", "rough r²SCAN relaxations of a search, in our DFT code, 17 runs (174 atoms): 33 to 144 s each on 8 vCPUs (AMD EPYC, Intel Xeon).", "r²SCAN relaxation and single point, in our DFT code, 9 runs (175 atoms): 13 to 23 s each on one H200.", "single points in HSE06, DD-PBE0, HISS, with the search for lower states, in our DFT code, 19 runs (175 atoms): 40 to 60 s each on one H200.", "HSE06 relaxation and single point, in our DFT code, 9 runs (175 atoms): 22 to 30 s each on one H200.", "the whole cell's rough r²SCAN force constants, by finite differences, in our DFT code, 18 runs (175 atoms): 133 to 184 s each on one H200.", "r²SCAN saddle search and single point, in our DFT code, 10 runs (175 atoms): 14 to 24 s each on one H200.", "HSE06 saddle search and single point, in our DFT code, 10 runs (175 atoms): 29 to 61 s each on one H200.", "the molecule H₂ in each method, in our DFT code (2 atoms): 136 s on one H200.", "r²SCAN saddle search and single point, in our DFT code, 10 runs (175 atoms): 247 to 731 s each on 8 vCPUs (AMD EPYC, Intel Xeon).", "single points in HSE06, DD-PBE0, HISS, with the search for lower states, in our DFT code, 11 runs (175 atoms): 43 to 71 s each on one H100.", "HSE06 saddle search and single point, in our DFT code, 10 runs (175 atoms): 30 to 44 s each on one H100.", "the whole cell's rough r²SCAN force constants, by finite differences, in our DFT code, 11 runs (175 atoms): 142 to 215 s each on one H100.", "r²SCAN relaxation and single point, in our DFT code (175 atoms): 173 s on 8 vCPUs (AMD EPYC).", "HSE06 relaxation and single point, in our DFT code (175 atoms): 27 s on one H100."]}